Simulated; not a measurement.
{"formula": "C15H17IO3", "space_group": "P-1", "property": "refractive index and optical absorption", "method": {"name": "r²SCAN+rVV10 by independent particles, moved to HSE06's gap, without excitons, local fields, phonons or spin–orbit coupling", "program": "dft", "known_error": "In our tests on three crystals of molecules or rare-gas atoms the refractive index was 6 to 9% too high, partly because their relaxed cells are denser than the measured ones."}, "notes": ["Local fields, which are strong in a molecule or a molecular ion, would lower the index most along its bonds, and can halve the birefringence, though they hardly changed a carbonate's. If p, d or f levels of I form a band edge, spin–orbit coupling mixes them, which can brighten a weak or forbidden transition, though not one that parity forbids, and can shrink the spread between polarisations.", "The onsets rest on HSE06's gap, which is too narrow in such crystals, and leave out excitons, which lower a real edge and so take back much of that error, or reverse it. In our two tests, that gap lay 0.3 and 0.4 eV above the measured edge of absorption.", "Coordinates of k are in the reciprocal axes of the conventional cell.", "The remaining notes are on the crystal's structure and ground state.", "In a crystal of molecules, the gap in r²SCAN+rVV10 was typically 35 to 45% narrower than by G₀W₀ in our tests."], "structure": {"cell": {"a": 7.907, "b": 8.842, "c": 10.623, "alpha": 73.2, "beta": 86.65, "gamma": 69.78}, "sites": [["C", "2i", 0.0077, 0.453, 0.2308], ["C", "2i", 0.0161, 0.3457, 0.3559], ["C", "2i", 0.1141, 0.6167, 0.5527], ["C", "2i", 0.1353, 0.3945, 0.8052], ["C", "2i", 0.1728, 0.9716, 0.8279], ["C", "2i", 0.2189, 0.7009, 0.998], ["C", "2i", 0.234, 0.7033, 0.3453], ["C", "2i", 0.2542, 0.462, 0.5884], ["C", "2i", 0.2641, 0.3536, 0.7142], ["C", "2i", 0.3095, 0.7957, 0.8882], ["C", "2i", 0.3623, 0.7031, 0.7828], ["C", "2i", 0.3904, 0.1427, 0.1554], ["C", "2i", 0.405, 0.1638, 0.2819], ["C", "2i", 0.4738, 0.7722, 0.6762], ["C", "2i", 0.4782, 0.8061, 0.9441], ["H", "2i", 0.0501, 0.9612, 0.7946], ["H", "2i", 0.1103, 0.4182, 0.162], ["H", "2i", 0.0997, 0.6914, 0.9582], ["H", "2i", 0.1456, 0.3085, 0.903], ["H", "2i", 0.137, 0.0407, 0.9014], ["H", "2i", 0.1749, 0.7674, 0.0726], ["H", "2i", 0.2029, 0.8185, 0.2644], ["H", "2i", 0.234, 0.5989, 0.3098], ["H", "2i", 0.2248, 0.045, 0.744], ["H", "2i", 0.2429, 0.7053, 0.735], ["H", "2i", 0.3105, 0.5737, 0.0458], ["H", "2i", 0.3545, 0.4253, 0.519], ["H", "2i", 0.3643, 0.6755, 0.3925], ["H", "2i", 0.3755, 0.2348, 0.7411], ["H", "2i", 0.4419, 0.57, 0.8275], ["H", "2i", 0.4405, 0.8929, 1.0047], ["H", "2i", 0.4421, 0.3175, -0.0093], ["O", "2i", 0.0945, 0.7356, 0.4362], ["O", "2i", 0.2769, 0.0923, 0.1221], ["O", "2i", 0.4573, 0.7668, 0.5619], ["I", "2i", 0.2212, 0.1065, 0.4187]], "relaxed_in": "r²SCAN+rVV10", "starting_structure": "a measured one from the Crystallography Open Database"}, "values": {"refractive_index_at_long_wavelengths": 1.8, "electronic_permittivity": 3.23, "refractive_index_at_589_nm": 1.84, "refractive_index_at_589_nm_by_polarisation": {"at 22° from b": 1.75, "at 48° from a": 1.87, "at 27° from c": 1.91}, "birefringence_at_long_wavelengths": 0.144, "birefringence_at_589_nm": 0.156, "abbe_number": 23, "onset_of_direct_absorption_at_1_per_μm_eV": 4.19, "onset_above_band_gap_eV": 0.03, "onset_of_direct_absorption_at_10_per_μm_eV": 4.4, "direct_absorption_at_589_nm_per_μm": 0, "efficiency_of_an_ideal_solar_cell_0.5_μm_thick_by_direct_absorption_percent": 0.0}, "ground_state": {"method": "r²SCAN+rVV10", "program": "dft", "energy_above_hull_meV_per_atom": 227, "magnetic_order": "none"}, "notes_on_the_results": {"notes": ["Every transition is moved up by 0.86 eV, which makes the least direct gap 4.19 eV, as in HSE06. The band gap in HSE06 is 4.17 eV, and without phonons nothing is absorbed between the two.", "The transition across r²SCAN+rVV10's least direct gap, at a point near k = (0.18, 0.04, 0.32), is weak: its Kane energy 2|p|²/m is 0.07 eV, as a mean over polarisations. The first transition at that point whose mean Kane energy is 1 eV or more lies 1.11 eV higher.", "Some polarisation reaches 1 per μm at 4.19 eV, and at 4.36 eV all of them do, a spread of 0.17 eV. The first polarisation lies at 25° from a and the last at 35° from b, 89° apart.", "Up to 11 eV, the mean ε₂, smoothed by 0.1 eV, has 6 peaks, of which the lowest in energy and the most prominent are 1.4 at 4.5 eV, 3.6 at 5.8 eV, 2.3 at 6.5 eV and 2.2 at 7.7 eV."]}, "run_times": {"this_property": ["HSE06 single point with band energies (72 atoms, 12 k-points, bands at 7 k-points): 27 s on 32 vCPUs (AMD EPYC).", "r²SCAN+rVV10 single point with independent-particle optics (72 atoms, 32 k-points, 279 bands, k·p interpolation between the k-points): 97 s on 16 vCPUs (Intel Xeon).", "r²SCAN+rVV10 single point with independent-particle optics (72 atoms, 32 k-points, 1 k-point for the optics, 99 empty bands): 54 s on 16 vCPUs (Intel Xeon).", "Together these used 55 vCPU-minutes."]}}